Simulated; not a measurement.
{"formula": "Tl2Hg2ZrI6", "space_group": "C2/m", "property": "relaxed structure and formation energy", "method": {"name": "r²SCAN+rVV10", "program": "our DFT code"}, "notes": ["A learned potential took the relaxation's first steps, and DFT finished it. No distortion of lower symmetry was looked for, except any that an order of spins or orbitals brings, so the crystal may be unstable against one.", "The values with spin–orbit coupling rest on a further run, with no atom moved. All the others leave it out. In our tests on six compounds, our DFT code and VASP differed by 0.01 eV per atom on average in the coupling's effect on the formation energy.", "The hull is built from a list of measured and predicted phases of these elements, in the same method. Most of those were relaxed by a learned potential and then loosely by DFT, which in a few left the potential's cell as it was.", "In our tests the cohesive energies of 22 transition metals missed by 0.4 eV per atom on average, and a compound carries its elements' errors in proportion.", "Without spin–orbit coupling, which lowers free atoms of Tl, Pb, Bi and Po, the cohesive energy is too high.", "A label such as I1 counts that element's sites, in the structure's order.", "Our list of phases has no other structure of this formula, so none was compared.", "The gap of a halide in r²SCAN+rVV10 is typically 25 to 35% too narrow, by our tests.", "With spin–orbit coupling a gap in r²SCAN+rVV10 is usually too narrow, so it needn't be nearer the real one than the gap without."], "caution": "Some of these results are doubtful; see the notes after them.", "values": {"formation_energy_eV_per_atom": -0.677, "energy_above_hull_meV_per_atom": 98, "cohesive_energy_eV_per_atom": 2.58, "band_gap_eV": 1.37, "gap_is_direct": false, "least_direct_gap_eV": 1.45, "density_g_per_cm3": 6.28, "volume_Å3_per_atom": 39.97, "magnetic_order": "none", "formation_energy_with_spin_orbit_eV_per_atom": -0.624, "band_gap_with_spin_orbit_eV": 1.26, "least_direct_gap_with_spin_orbit_eV": 1.34, "dimensions_of_bonding": 3, "is_polar": false, "nearest_neighbours_Å": {"Zr–I": 2.87, "Tl–I": 3.38, "Hg–I": 3.63}, "neighbours": {"Tl": "6 I (2 at 3.38, 2 at 3.49 and 2 at 3.63 Å)", "Hg": "6 I (4 at 3.63 and 2 at 3.73 Å)", "Zr": "6 I (4 at 2.87 and 2 at 2.88 Å) [ZrI₆ octahedron]", "I1": "1 Zr at 2.88 Å, 2 Tl at 3.49 Å and 2 Hg at 3.63 Å", "I2": "1 Zr at 2.87 Å, 2 Tl at 3.38 and 3.63 Å and 2 Hg at 3.63 and 3.73 Å"}, "lowest_mixture_of_other_formulas": [{"formula": "Tl2ZrI6", "space_group": "P2_1/c", "share_of_atoms": 0.818, "formation_energy_eV_per_atom": -0.948, "structure_is_from": "Alexandria"}, {"formula": "Hg", "share_of_atoms": 0.182}], "energy_above_that_mixture_meV_per_atom": 98}, "structure": {"cell": {"a": 7.51, "b": 15.753, "c": 8.514, "beta": 119.18}, "sites": [["Tl", "4g", 0, 0.3193, 0], ["Hg", "4h", 0, 0.1816, 0.5], ["Zr", "2a", 0, 0, 0], ["I", "4i", 0.212, 0, 0.7955], ["I", "8j", 0.2643, 0.1283, 0.2385]], "relaxed_in": "r²SCAN+rVV10", "before_relaxation": {"source": "a calculated one from the Alexandria database", "space_group": "C2/m", "cell": {"a": 8.283, "b": 14.741, "c": 9.623, "beta": 110.17}, "sites": [["Tl", "4g", 0, 0.3312, 0], ["Hg", "4h", 0, 0.1876, 0.5], ["Zr", "2a", 0, 0, 0], ["I", "4i", 0.2104, 0, 0.8141], ["I", "8j", 0.2145, 0.1375, 0.1898]]}}, "notes_on_the_results": {"notes": ["The crystal's relaxation moved far from the starting structure.", "Through its 6 I, Tl shares edges with 3 Tl, 4 Hg and 3 Zr, and corners with 4 Hg. Through its 6 I, Hg shares edges with 4 Tl, 3 Hg and 2 Zr, and corners with 4 Tl and 2 Zr. Through its 6 I, Zr shares edges with 6 Tl and 4 Hg, and corners with 4 Hg.", "The crystal's strongest bonds, judged by their lengths, formed layers before its relaxation, and now form a three-dimensional network. A bond that joins them, Hg–I, has shortened from 4.02 to 3.63 Å.", "The formation energy is relative to hcp Tl, solid Hg, ω-Zr (lower in r²SCAN+rVV10 than its usual form) and solid I₂.", "No moments survive from a start with parallel spins.", "The band gap is indirect, from the zone-boundary point k = (0, 1, 0) to the zone-boundary point k = (0.5, 0.5, −0.5). The least direct gap lies at the zone-boundary point k = (0, 1, 0). Here k is in the reciprocal axes of the conventional cell."], "on_the_method": {"known_error": "On compounds with a large volume per atom in our tests, it missed measured formation enthalpies by 0.06 eV per atom and volumes by 1.7% on average. Its competing phases and elements may have used any of our builds. Put on one zero, their energies agreed within 0.13 meV per atom in nine of ten, but about one magnetic run in fifty ended in another state."}}, "run_times": {"relaxation_and_ground_state": ["The learned potential PET-MAD, first guess at the structure, which DFT may not use (11 atoms): 14 s on 4 vCPUs (AMD EPYC).", "Our DFT code, r²SCAN+rVV10 single point, 2 runs (11 atoms): 10 s (20 k-points) and 27 s (3×3×3 k-mesh, spin-polarised) on 4 vCPUs (Intel Xeon).", "Our DFT code, r²SCAN+rVV10 relaxation, 3 runs (11 atoms): from 4 s (3×3×3 k-mesh, 2 steps) to 24 s (108 k-points, 2 steps) on 16 vCPUs, summing to 50 s.", "Our DFT code, r²SCAN+rVV10 single point with band energies, 2 runs (11 atoms, 3×3×3 k-mesh): 11 s (bands at 49 k-points) and 20 s (bands at 68 k-points) on 16 vCPUs (Intel Xeon).", "Our DFT code, r²SCAN+rVV10+SOC single point with band energies, 2 runs (11 atoms, 20 k-points): 8 s (bands at 10 k-points) and 38 s (with a search for the band edges over many further k-points) on 16 vCPUs.", "Together these used 37 vCPU-minutes."]}}